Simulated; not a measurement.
{"series": "Interstitial Be at the dislocations of InP", "what_changes": "the dislocation", "about": "These values are gathered from the members' own records, and the series may have further members that aren't given here. A pair of members is compared in the methods that have both. The methods disagree on it if two put it in opposite orders, each by more than any stated margin, and it's otherwise too close to tell if one is within that margin. Signs are counted likewise. A percentage is null where the mean size is within the margin. Agreement between methods doesn't show that they're right.", "quantities": [{"quantity": "the binding energy at the best place found, with the Fermi level at mid-gap unless a note says otherwise, in eV (positive for attraction)", "methods_and_checks": ["Plane-wave PAW DFT, on periodic arrays of dislocations 1 to 4 nm apart. r²SCAN relaxed the structures, and the other methods are single points. This kind of calculation missed its small check against measurements. In Si, r²SCAN binds neutral O 44% and neutral B 90% more strongly than measured, and neutral Au 53% more weakly, though measurements average over sites. A weaker check of sites, mostly against images of nitride alloys, passed with 9 of 10: in eight cases in GaN, AlN and diamond (four from one experiment) r²SCAN puts the solute on the observed side of the core, as its size alone would, and in GaN it picks the dislocation that gathers more Al, but not the one that gathers more Mg. Binding energies in other hosts, and the charge levels, are unchecked."], "members": [{"member": "30° Shockley partial (In core)", "note": "Its charge is +2 at the core and +2 in the perfect crystal. Its Fermi level is 65% of the way up the gap. Its record lists doubts.", "r²SCAN": 1.11, "HSE06": 1.07, "dielectric-dependent r²SCAN hybrid": 1.05}, {"member": "30° Shockley partial (P core)", "note": "Its charge is 0 at the core and +2 in the perfect crystal.", "r²SCAN": 1.72, "HSE06": 1.57, "dielectric-dependent r²SCAN hybrid": 1.79}, {"member": "90° Shockley partial (In core; double period)", "note": "Its charge is +2 at the core and +2 in the perfect crystal. Its Fermi level is 64% of the way up the gap. Its record lists doubts.", "r²SCAN": 1.5, "HSE06": 1.55, "dielectric-dependent r²SCAN hybrid": 1.49}, {"member": "90° Shockley partial (P core; double period)", "note": "Its charge is 0 at the core and +2 in the perfect crystal.", "r²SCAN": 1.28, "HSE06": 1.14, "dielectric-dependent r²SCAN hybrid": 1.35}, {"member": "perfect 60° dislocation (In core)", "note": "Its charge is 0 at the core and +2 in the perfect crystal.", "r²SCAN": 0.79, "HSE06": 0.59, "dielectric-dependent r²SCAN hybrid": 0.72}, {"member": "perfect 60° dislocation (P core)", "note": "Its charge is 0 at the core and +2 in the perfect crystal. Its Fermi level is 63% of the way up the gap.", "r²SCAN": 2.13, "HSE06": 2.12, "dielectric-dependent r²SCAN hybrid": 2.33}, {"member": "Lomer edge dislocation (In core)", "note": "Its charge is +2 at the core and +2 in the perfect crystal. Its record lists other doubts."}, {"member": "Lomer edge dislocation (P core)", "note": "Its charge is 0 at the core and +2 in the perfect crystal. Its record lists doubts.", "r²SCAN": 0.61, "HSE06": 0.45, "dielectric-dependent r²SCAN hybrid": 0.66}, {"member": "perfect screw dislocation (glide set)", "note": "Its charge is 0 at the core and +2 in the perfect crystal.", "r²SCAN": 1.6, "HSE06": 1.49, "dielectric-dependent r²SCAN hybrid": 1.69}]}]}